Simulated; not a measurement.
{"formula": "CrSbS4", "space_group": "C2/m", "property": "electric field gradients and quadrupole couplings", "method": {"name": "r²SCAN+rVV10", "program": "dft", "known_error": "In our tests on 74 crystals, none a known magnet or with a U, 83 quadrupole couplings lay typically 10% from the measured ones, but small ones can be far off, and in four salts with nearly degenerate d orbitals Fe's Mössbauer splittings were mostly 1.6 to 3 times too large."}, "notes": ["The gradients are for atoms at rest. Vzz is the tensor's principal value of largest size. A coupling is the size of eQVzz/h, for the isotope's tabulated quadrupole moment Q (Stone, IAEA, INDC(NDS)-0833, 2021). A site's number counts its element's sites in the structure's order.", "Spin–orbit coupling is left out, which can move the gradients at and beside Sb. In our tests it moved some heavy elements' by next to nothing, and Bi's in Bi₂Se₃ by over half.", "The gradients are those of the magnetic state, whose order, uneven filling of the orbitals or slight distortion can give a site a gradient or an asymmetry that the structure's symmetry forbids. Where it makes a site's atoms differ, the largest is given. An NQR line leaves out the hyperfine field of that order, which would split it.", "The remaining notes are on the crystal's structure and ground state.", "Without a U, the gap in r²SCAN+rVV10 of a compound with moments on an open d shell can be several times too narrow.", "r²SCAN+rVV10 can choose the wrong magnetic order, or give one to a crystal that really has none."], "values": {"sites": {"Cr": {"Vzz_1e21_V_per_m2": 1.25, "asymmetry": 0.05, "isotope": "53Cr", "quadrupole_coupling_size_MHz": 4.53, "highest_NQR_line_MHz": 2.26}, "Sb": {"Vzz_1e21_V_per_m2": -7.36, "asymmetry": 0.22, "Vzz_axis": "towards a neighbouring S", "isotope": "121Sb", "quadrupole_coupling_size_MHz": 96.6, "highest_NQR_line_MHz": 28.7}, "S1": {"Vzz_1e21_V_per_m2": -8.47, "asymmetry": 0.23, "isotope": "33S", "quadrupole_coupling_size_MHz": 14.2, "highest_NQR_line_MHz": 7.17}, "S2": {"Vzz_1e21_V_per_m2": 12.2, "asymmetry": 0.36, "isotope": "33S", "quadrupole_coupling_size_MHz": 20.5, "highest_NQR_line_MHz": 10.5}}}, "structure": {"cell": {"a": 13.066, "b": 3.55, "c": 6.092, "beta": 116.8}, "sites": [["Cr", "2a", 0, 0, 0], ["Sb", "2d", 0, 0.5, 0.5], ["S", "4i", 0.1233, 0, 0.8015], ["S", "4i", 0.3851, 0, 0.7304]], "relaxed_in": "r²SCAN+rVV10", "starting_structure": "a calculated one from the Open Quantum Materials Database"}, "ground_state": {"method": "r²SCAN+rVV10", "program": "dft", "energy_above_hull_meV_per_atom": 19, "magnetic_order": "antiferromagnetic"}, "notes_on_the_results": {"notes": ["By Löwdin's projections, Sb's p orbital along the axis of Vzz holds 0.82 electrons, and the two across it 0.81 each on average. These counts move charge from anions to cations, so they compare only between sites with like neighbours, and to about 0.03 electron. In our tests an imbalance of under 0.2 electron followed the gradient poorly."]}, "run_times": {"this_property": ["r²SCAN+rVV10 single point with electric field gradients (12 atoms, 225 k-points, spin-polarised): 14 s on 16 vCPUs (AMD EPYC).", "r²SCAN+rVV10 single point (12 atoms, 225 k-points, spin-polarised): 18 s on 16 vCPUs (AMD EPYC).", "Together these used 8.5 vCPU-minutes."]}}